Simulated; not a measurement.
{"formula": "Ag2SnTeSe2", "space_group": "Cmc2_1", "property": "effective masses", "method": {"name": "r²SCAN+rVV10 without spin–orbit coupling or phonons, as the bare bands' conductivity masses, averaged over each edge's carriers at 300 K", "program": "The DFT code and BoltzTraP2 26.3.1"}, "notes": ["A carrier's mass is the harmonic mean over directions.", "The distance to the next band is the least at one k-point, among the states within 0.1 eV of the edge.", "A density-of-states mass gives the effective density of states at 300 K, and can lie under the conductivity mass where a band isn't parabolic.", "Spin–orbit coupling on its heavy atoms can change the masses markedly.", "The remaining notes are on the crystal's structure and ground state.", "The ground state's two gaps alone don't show whether spin–orbit coupling has inverted the bands.", "r²SCAN+rVV10 puts Cu's and Ag's filled d levels too high, so such a compound's gap is typically 0.6 to 1.1 eV too narrow, and can close."], "caution": "Some of these results are doubtful; see the notes after them.", "structure": {"cell": {"a": 12.781, "b": 7.557, "c": 7.246}, "sites": [["Ag", "8b", 0.1724, 0.1549, 0], ["Sn", "4a", 0, 0.3161, 0.4534], ["Te", "4a", 0, 0.3271, 0.8446], ["Se", "8b", 0.1682, 0.1672, 0.3611]], "relaxed_in": "r²SCAN+rVV10", "starting_structure": "a calculated one from the Alexandria database"}, "values": {"electron_mass_mₑ": 0.062, "electron_masses_by_direction_mₑ": {"along c": 0.05, "along b": 0.064, "along a": 0.077}, "electron_density_of_states_mass_mₑ": 0.053, "effective_density_of_conduction_states_at_300_K_per_cm3": 3.1e+17, "conduction_bottom_at": "Γ", "distance_to_the_next_conduction_band_eV": 0.72, "hole_mass_mₑ": 0.77, "hole_masses_by_direction_mₑ": {"along c": 0.55, "along b": 0.66, "along a": 1.8}, "hole_density_of_states_mass_mₑ": 1.3, "effective_density_of_valence_states_at_300_K_per_cm3": 3.9e+19, "valence_top_at": "Γ", "distance_to_the_next_valence_band_eV": 0.0}, "ground_state": {"method": "r²SCAN+rVV10", "program": "dft", "energy_above_hull_meV_per_atom": 61, "magnetic_order": "none"}, "notes_on_the_results": {"notes": ["The gap of these bands, 0.24 eV, is well under HSE06's with spin–orbit coupling, 0.62, so a light band's mass is probably too light."], "on_the_method": {"known_error": "These bands' gap is far from HSE06's, which our tests don't cover, and a light band's mass can then be off by a factor of two or more."}}, "run_times": {"this_property": ["r²SCAN+rVV10 single point with band energies, 6 runs (12 atoms, 72 k-points): from 14 s (bands at 36 k-points) to 41 s (bands at 320 k-points) on 16 vCPUs (AMD EPYC), summing to 3.1 min.", "r²SCAN+rVV10 single point with band energies (12 atoms, 72 k-points, bands at 1 k-point): 19 s on 4 vCPUs (AMD EPYC).", "BoltzTraP2, band interpolation and Boltzmann transport (12 atoms, 5 bands, 547 irreducible k-points): 13 s on 4 vCPUs (AMD EPYC).", "Together these used 51 vCPU-minutes."]}}